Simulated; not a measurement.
{"formula": "C28H18Br4CuF2N2O2", "space_group": "C2", "property": "relaxed structure and formation energy", "method": {"name": "r²SCAN+rVV10", "program": "dft", "known_error": "On molecular and organic crystals with hydrogen in our tests, none with a Hubbard U, it put 14 formation energies 0.1 eV per atom below their measured enthalpies, and made volumes 5% too small, on average. Its competing phases and elements may have used any of our builds. Put on one zero, their energies agreed within 0.13 meV per atom in nine of ten, but about one magnetic run in fifty ended in another state."}, "notes": ["The hull is built from a list of measured and predicted phases of these elements, in the same method. Most of those were relaxed by a learned potential and then loosely by DFT, which in a few left the potential's cell as it was.", "In our tests the cohesive energies of 22 transition metals missed by 0.4 eV per atom on average, and a compound carries its elements' errors in proportion.", "The formation energy leaves out zero-point energy, which matters with so much hydrogen.", "The cohesive energy is relative to free atoms, and not to free molecules.", "An organic compound can lie far above the hull and still keep, since its bonds change only over high barriers.", "The groups are judged by their atoms' distances, and leave out bonds to metals.", "A label such as H1 counts that element's sites, in the structure's order.", "Our list of phases has no other structure of this formula, so none was compared.", "r²SCAN binds monovalent Cu in oxides too weakly against divalent Cu and the metal, by about 0.1 eV for each Cu atom in our test against measurement. So it makes Cu₂O unstable against CuO and Cu, though the real one is stable.", "Without a U, the gap in r²SCAN+rVV10 of a compound with moments on an open d shell can be several times too narrow.", "r²SCAN+rVV10 can choose the wrong magnetic order, or give one to a crystal that really has none."], "caution": "Some of these results are doubtful; see the notes after them.", "structure": {"cell": {"a": 14.7, "b": 9.147, "c": 11.233, "beta": 122.2}, "sites": [["N", "4c", 0.0324, -0.0055, 0.8616], ["H", "4c", -0.0033, 0.5947, 0.6436], ["H", "4c", 0.019, 0.9262, 0.3431], ["H", "4c", 0.0442, 0.7455, 0.1186], ["H", "4c", 0.0862, 0.0795, 0.3303], ["H", "4c", 0.0854, 0.3333, 0.4784], ["H", "4c", 0.139, 0.9028, 0.819], ["H", "4c", 0.1816, 0.3557, 0.0299], ["H", "4c", 0.1964, 0.5999, 0.1449], ["H", "4c", 0.2369, 0.4842, 0.5071], ["Cu", "2a", 0, 0.066, 0], ["C", "4c", 0.0534, 0.9719, 0.2851], ["C", "4c", 0.0739, 0.5626, 0.7338], ["C", "4c", 0.0805, 0.4643, 0.8335], ["C", "4c", 0.1253, 0.7669, 0.2062], ["C", "4c", 0.1284, 0.9569, 0.8976], ["C", "4c", 0.1434, 0.877, 0.3021], ["C", "4c", 0.1678, 0.6166, 0.7514], ["C", "4c", 0.1669, 0.3167, 0.5665], ["C", "4c", 0.1782, 0.4279, 0.9509], ["C", "4c", 0.2098, 0.6841, 0.2203], ["C", "4c", 0.1877, 0.2121, 0.6667], ["C", "4c", 0.2261, 0.9851, 0.0298], ["C", "4c", 0.2285, 0.0765, 0.1345], ["C", "4c", 0.2477, 0.8994, 0.4166], ["O", "4c", 0.144, 0.1247, 0.1286], ["Br", "4c", 0.0466, 0.3778, 0.1948], ["Br", "4c", 0.1635, 0.7486, 0.6182], ["F", "4c", 0.1042, 0.1347, 0.6532]], "relaxed_in": "r²SCAN+rVV10", "before_relaxation": {"source": "a measured one from the Crystallography Open Database", "space_group": "C2", "cell": {"a": 14.652, "b": 9.674, "c": 11.191, "beta": 121.18}, "sites": [["N", "4c", 0.0345, 0, 0.8618], ["H", "4c", 0.0116, 0.5778, 0.6575], ["H", "4c", 0.0198, 0.9353, 0.333], ["H", "4c", 0.0445, 0.7589, 0.13], ["H", "4c", 0.0836, 0.0612, 0.3255], ["H", "4c", 0.1083, 0.3176, 0.5006], ["H", "4c", 0.1369, 0.9093, 0.834], ["H", "4c", 0.1806, 0.3668, 0.0124], ["H", "4c", 0.1824, 0.6129, 0.1538], ["H", "4c", 0.2438, 0.4665, 0.5315], ["Cu", "2a", 0, 0.0751, 0], ["C", "4c", 0.051, 0.9736, 0.2822], ["C", "4c", 0.0773, 0.5541, 0.7348], ["C", "4c", 0.0849, 0.4629, 0.8353], ["C", "4c", 0.1142, 0.7722, 0.2033], ["C", "4c", 0.1292, 0.9611, 0.8982], ["C", "4c", 0.1368, 0.8776, 0.2977], ["C", "4c", 0.1714, 0.6086, 0.7542], ["C", "4c", 0.1776, 0.3078, 0.5759], ["C", "4c", 0.1784, 0.4296, 0.9481], ["C", "4c", 0.1961, 0.6841, 0.2169], ["C", "4c", 0.2041, 0.2087, 0.6732], ["C", "4c", 0.224, 0.9904, 0.0293], ["C", "4c", 0.2278, 0.0775, 0.1323], ["C", "4c", 0.2404, 0.8945, 0.4056], ["O", "4c", 0.1422, 0.1261, 0.125], ["Br", "4c", 0.0416, 0.3733, 0.1959], ["Br", "4c", 0.165, 0.7361, 0.6207], ["F", "4c", 0.1249, 0.1227, 0.6601]]}}, "values": {"formation_energy_eV_per_atom": -0.1, "energy_above_hull_meV_per_atom": 310, "cohesive_energy_eV_per_atom": 5.1, "band_gap_eV": 1.48, "gap_is_direct": true, "least_direct_gap_eV": 1.48, "density_g_per_cm3": 2.17, "volume_Å3_per_atom": 11.21, "magnetic_order": "ferromagnetic", "kind_of_order_is_decided_in_this_method": false, "net_moment_μB_per_formula_unit": 1.0, "covalent_groups_of_non_metals_per_formula_unit": {"C14H9Br2FNO": 2}, "dimensions_of_bonding": 0, "is_polar": true, "nearest_neighbours_Å": {"H–C": 1.08, "C–O": 1.29, "N–C": 1.29, "C–F": 1.35, "C–C": 1.38, "C–Br": 1.89, "Cu–O": 1.9}, "neighbours": {"N": "2 C at 1.29 and 1.46 Å (117° apart) and 1 Cu at 1.97 Å", "H1, H2, H3, H4, H5, H6, H7, H8 and H9": "1 C at 1.08 to 1.10 Å", "Cu": "2 O at 1.90 Å and 2 N at 1.97 Å [CuO₂N₂, with angles of 93, 98, 141 and 147°]", "C1": "2 H at 1.10 Å (107° apart), 1 N at 1.46 Å and 1 C at 1.51 Å (N–C–C 113°)", "C2, C4, C8, C9, C10 and C14": "1 H at 1.08 to 1.09 Å and 2 C at 1.38 to 1.41 Å (C–C–C 118 to 121°)", "C3 and C7": "2 C at 1.38 to 1.42 Å (121 to 123° apart) and 1 Br at 1.89 to 1.90 Å", "C5": "1 H at 1.09 Å, 1 N at 1.29 Å and 1 C at 1.44 Å (N–C–C 127°)", "C6 and C12": "3 C at 1.39 to 1.51 Å", "C11": "1 F at 1.35 Å and 2 C at 1.38 Å", "C13": "1 O at 1.29 Å and 2 C at 1.42 and 1.43 Å", "O": "1 C at 1.29 Å and 1 Cu at 1.90 Å (C–O–Cu 127°)", "Br1 and Br2": "1 C at 1.89 to 1.90 Å", "F": "1 C at 1.35 Å"}, "lowest_mixture_of_other_formulas": [{"formula": "C", "share_of_atoms": 0.474}, {"formula": "NH4Br", "space_group": "P-43m", "share_of_atoms": 0.21, "formation_energy_eV_per_atom": -0.6, "structure_is_from": "the Materials Project"}, {"formula": "(H3O)F", "space_group": "Pnma", "share_of_atoms": 0.175, "formation_energy_eV_per_atom": -1.363, "structure_is_from": "the Materials Project"}, {"formula": "CH4", "space_group": "I-43m", "share_of_atoms": 0.088, "formation_energy_eV_per_atom": -0.258, "structure_is_from": "the Materials Project"}, {"formula": "CuBr2", "space_group": "C2/m", "share_of_atoms": 0.053, "formation_energy_eV_per_atom": -0.422, "structure_is_from": "the Materials Project"}], "energy_above_that_mixture_meV_per_atom": 310}, "measured": ["Measured at an unlisted temperature: a = 14.652 Å, b = 9.674 Å, c = 11.191 Å and β = 121.18° (Lu and Lei, Zeitschrift für Kristallographie - New Crystal Structures, 2016; COD 8106948). The relaxed volume is 5.8% smaller. In the measured cell, the relaxed fractional coordinates put the farthest atom 0.33 Å from its measured place. One C atom's 2 nearest C in the measured crystal lie at a mean of 1.35 Å, and in the relaxed one the same atoms lie at a mean of 1.38 Å. Either the calculation or the measurement may be at fault, since published coordinates are often much less sure than the cell."], "notes_on_the_results": {"notes": ["DFT reaches this structure both by itself and after a learned potential has taken the relaxation's first steps. No distortion of lower symmetry was looked for, except any that an order of spins or orbitals brings, so the crystal may be unstable against one.", "Its volume ends 6% smaller than in the measured structure from which it began. The calculation leaves out thermal and zero-point expansion.", "The strongest bonds, judged by their lengths, form separate CuC₂₈O₂N₂H₁₈Br₄F₂ groups, and the shortest contact between those is H–H at 2.53 Å. Between atoms other than H it is O–Br at 3.02 Å.", "The formation energy is relative to N₂ molecules, H₂ molecules, fcc Cu, graphite, O₂ molecules, solid Br₂ and F₂ molecules.", "The magnetic order is undecided, since the lowest states are too close to rank with confidence. The spins lie 8.7 Å or more apart and hardly couple, so they would be paramagnetic at all but the lowest temperatures.", "The band gap is direct, at Γ. Both edges of the gap belong to the minority spin. The conduction bands are as low at the zone-boundary point k = (0.5, 0.5, 0), to within 0.01 eV. Here k is in the reciprocal axes of the conventional cell."]}, "run_times": {"relaxation_and_ground_state": ["The learned potential PET-MAD, first guess at the structure, which DFT may not use (57 atoms): 57 s on 4 vCPUs (AMD EPYC).", "r²SCAN+rVV10 single point, 12 runs: from 14 s (57 atoms, 15 k-points, light settings) to 42 s (57 atoms, 18 k-points, spin-polarised) on 16 vCPUs (Intel Xeon), summing to 5.6 min.", "r²SCAN+rVV10 relaxation, 6 runs (spin-polarised): from 24 s (57 atoms, 16 k-points, 2 steps) to 3.9 min (57 atoms, 18 k-points, 16 steps) on 16 vCPUs (Intel Xeon), summing to 9.9 min.", "r²SCAN+rVV10 single point with band energies, 2 runs (57 atoms, 64 k-points, spin-polarised): 81 s (bands at 59 k-points) and 1.7 min (bands at 39 k-points) on 16 vCPUs.", "Together these used 5.0 vCPU-hours."]}}